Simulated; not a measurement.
{"formula": "Cs6U5O12(AsO4)4", "space_group": "P-1", "property": "orbital make-up of the electronic states", "method": {"name": "r²SCAN, with Löwdin's projections of the states", "program": "our DFT code", "known_error": "In our tests on 61 crystals, our DFT code and VASP agreed within 0.05 eV on a centre and 1 point on a share nine times in ten, but another choice of orbitals often changes a share by 10 to 60% of itself, and typically moves a centre by 0.1 eV, or by 0.3 for an early metal's d and 0.7 for a metal's p."}, "notes": ["Our DFT code projects the states on free atoms' orbitals, made orthogonal by Löwdin's method, and our own script averages over energy, so counts and shares are approximate.", "A shell's centre is the mean energy of the middle 80% of its filled states, over all its element's atoms, and its marks are the means around their 10% and 90% points. Its count includes its share of the bonds, so a formally empty shell has one too.", "What a shell has below the lowest energy that is counted, as in the 2s bands of N, O and F, is left out, so its count can be short.", "Energies are from the valence-band top, and states are counted down to −12 eV, or −17 for Cs 5p and As 4s. A shell may have gaps between its marks, so its centre is a mean and needn't be a level. Weight in a distant band can pull a mark far out, and the centre too.", "In reality the 5f states of U are much changed by spin–orbit coupling and by correlation, which are left out, so their figures are only a rough guide.", "The shares of the highest filled and the lowest empty state are means over any states that are degenerate with them. Those within 0.3 eV can differ, since a flatter band nearby can outweigh that state.", "The rest of the states lies in shells that aren't named, such as most elements' outer s, or in no orbital, as between the atoms. Most metals' empty p shells aren't projected on, so their neighbours' counts and shares take in part of that weight.", "The empty d shell of Cs isn't projected on, so the other atoms' shares take in part of that weight.", "The d shell of U is wide enough to take in part of the neighbours' states, so its weight in the filled states can be too high.", "These states are calculated without spin–orbit coupling, which would split Cs 5p.", "The remaining notes are on the crystal's structure and ground state.", "Where empty 5f levels set the gap, that in r²SCAN can be far narrower than a hybrid functional's, and we haven't tested it against measurement.", "With spin–orbit coupling a gap in r²SCAN is usually too narrow, so it needn't be nearer the real one than the gap without."], "caution": "The crystal's structure or ground state is in some doubt; see the notes after the results.", "values": {"filled_shells": {"Cs 5p": {"electrons_per_atom": 5.9, "centre_eV": -6.08, "lower_mark_eV": -6.4, "upper_mark_eV": -5.1}, "U 6d": {"electrons_per_atom": 1.7, "centre_eV": -3.23, "lower_mark_eV": -5.3, "upper_mark_eV": -2.1}, "U 5f": {"electrons_per_atom": 2.6, "centre_eV": -1.74, "lower_mark_eV": -3.4, "upper_mark_eV": -0.4}, "As 4s": {"electrons_per_atom": 0.5, "centre_eV": -8.05, "lower_mark_eV": -8.7, "upper_mark_eV": -6.8}, "As 4p": {"electrons_per_atom": 1.2, "centre_eV": -4.4, "lower_mark_eV": -5.3, "upper_mark_eV": -2.1}, "O 2p": {"electrons_per_atom": 4.7, "centre_eV": -2.17, "lower_mark_eV": -5.0, "upper_mark_eV": -0.5}}, "shares_within_0.3_eV_of_the_valence_band_top_percent": {"O 2p": 73, "U 5f": 19, "the rest": 8}, "shares_within_0.3_eV_of_the_conduction_band_bottom_percent": {"U 5f": 96, "O 2p": 2, "the rest": 1}, "shares_of_the_highest_filled_state_percent": {"O 2p": 68, "U 5f": 23, "the rest": 9}, "shares_of_the_lowest_empty_state_percent": {"U 5f": 99}}, "structure": {"cell": {"a": 7.831, "b": 9.364, "c": 11.99, "alpha": 75.54, "beta": 73.59, "gamma": 86.7}, "sites": [["Cs", "2i", 0.3787, 0.2989, 0.0297], ["Cs", "2i", 0.4358, 0.3747, 0.3718], ["Cs", "2i", 0.4925, 0.1233, 0.7336], ["U", "1a", 0, 0, 0], ["U", "2i", 0.0116, 0.6239, 0.2216], ["U", "2i", 0.0493, 0.0161, 0.6557], ["As", "2i", 0.105, 0.6888, 0.5069], ["As", "2i", 0.1358, 0.6769, 0.8845], ["O", "2i", 0.0151, 0.4332, 0.1317], ["O", "2i", 0.0235, 0.7225, 0.3838], ["O", "2i", 0.0259, 0.7427, 0.0083], ["O", "2i", 0.0363, 0.424, 0.3763], ["O", "2i", 0.04, 0.1179, 0.8116], ["O", "2i", 0.0755, 0.8675, 0.5215], ["O", "2i", 0.1688, 0.8329, 0.7701], ["O", "2i", 0.1737, 0.0562, 0.265], ["O", "2i", 0.228, 0.391, 0.7327], ["O", "2i", 0.2385, 0.0153, 0.9814], ["O", "2i", 0.2524, 0.6339, 0.1765], ["O", "2i", 0.2724, 0.0844, 0.5733], ["O", "2i", 0.315, 0.6406, 0.4766], ["O", "2i", 0.3292, 0.6023, 0.891]], "relaxed_in": "r²SCAN", "starting_structure": "a measured one from the Crystallography Open Database"}, "ground_state": {"method": "r²SCAN", "program": "our DFT code", "energy_above_hull_meV_per_atom": 0, "magnetic_order": "none"}, "notes_on_the_results": {"notes": ["The highest energy at which Cs 5p holds most of the states is −5.77 eV, and the next band begins 0.55 eV above that.", "The remaining notes are on the crystal's structure and ground state.", "The ground state's band edges weren't searched for again with spin–orbit coupling, so its gap with that may be too wide."]}, "run_times": {"this_property": ["Our DFT code, r²SCAN single point with density of states (43 atoms, 36 k-points, 240-point k-mesh for the density of states): 4.6 min on 16 vCPUs (AMD EPYC)."]}}